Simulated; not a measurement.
{"material": "amorphous SiO₂/largely crystalline HfO₂ with an oxide layer of 75% Mo and 25% In", "family": "dipole layers between amorphous silica and largely crystalline hafnia", "design": {"dopant": "Mo", "codopant": "In", "share": 25}, "added_cations_1e14_per_cm2": {"In": 1.81, "Mo": 5.44}, "method": "Learned potentials made this structure. NEP89 quenched the two films, and PET-MAD relaxed them, and then, with every mass set to 25 u, melted the middle of the stack at 5000 K, held it at 3200 K for 4.5 ps, cooled it to 1400 K in 9 ps and then to 100 K, and relaxed it. r²SCAN at 500 eV (PAW, Γ point, dipole correction) then relaxed it for up to 12 steps, towards 0.12 eV/Å. Atoms tagged 0 stayed where the potentials put them, and those tagged 2 moved as one body. The undoped stacks' and crystalline oxides' values were calculated beforehand in the DFT code, with the same PAW files. A threshold shift is the vacuum step of a blank, which is the same stack with a layer of HfO₂, less this stack's.", "check_against_measurements": "This method missed its check: for six elements, differences between mean shifts were 0.32 V off, where 0.25 was allowed and predicting no change gives 0.44. That supports a large change's direction, and not its size. The other quantities are unchecked. No measured shift was compared for In. No measured shift was compared for Mo.", "limits": "There is no silicon channel, gate metal or fixed charge, and the layer was put at the interface by hand. The potentials have no explicit long-range electrostatics. PET-MAD's energies favour large dipoles more than r²SCAN's do, so it probably exaggerates differences between layers. The slab's free faces can set its gap. The melt's height is fixed by an assumed volume for each oxide, which the added thickness mostly repeats.", "note": "This is one small glass. Its step scatters from glass to glass by 0.6 to 1.2 V, depending on the layer, so only the mean of many is a prediction. A state's shares are as the DFT code divides it among the atoms, and another division would give other shares.", "zero_of_the_shifts": "The blank only adds HfO₂ to HfO₂, which should shift nothing, yet its vacuum step lies 0.26 ± 0.05 V from that of the stack with no layer, for an unknown cause. So the zero of these shifts is unsure by about that much, and those from the blank were mostly more negative than the measured ones.", "threshold_shift_of_all_cells_V": {"mean": -0.289, "standard_error": 0.073, "cells": 125, "mean_from_the_stack_with_no_layer": -0.028}, "r2SCAN": {"vacuum_step_hafnia_less_silica_eV": -1.213, "slab_gap_eV": 1.706, "highest_filled_state_shares": {"Si": 0.0, "O": 0.95, "Hf": 0.05, "Mo": 0.0, "In": 0.0}, "lowest_empty_state_shares": {"Si": 0.0, "O": 0.37, "Hf": 0.04, "Mo": 0.59, "In": 0.0}, "threshold_shift_V": -0.183, "largest_force_left_eV_per_angstrom": 0.428, "dopants": {"In": {"effective_coordination_number": 4.36, "oxygen_bond_angstrom": 2.081, "share_of_its_oxygens_on_Si": 0.22, "share_of_its_oxygens_on_Hf": 0.56}, "Mo": {"effective_coordination_number": 4.17, "oxygen_bond_angstrom": 1.792, "share_of_its_oxygens_on_Si": 0.08, "share_of_its_oxygens_on_Hf": 0.62}}, "Si_O_Si_bridges": 46, "oxygens_on_one_Si": 4, "O_O_bonds": 0}, "structure_from_the_learned_potentials": {"cell_angstrom": [10.5, 10.5, 30.0], "elements": "Si O O Si O O O O O O O O O O Si O O O O Si O Si O Si O O O Si O O Si O Si Si O O O O O Si O O Si Si Si Si Si O O O O O O Si Si O O O Si Si Si Si O O O O O O Si Si O O O O Hf O O Hf Hf O O Hf O O O O O Hf Hf O O Hf Hf O O Hf O O O O O Hf O O O Hf Hf Hf O O Hf O O O Hf O O O O O O O O Hf O Hf Hf Hf Hf O O O O O O O O Hf Hf Hf Hf O O O Mo O O O O Mo O O O In Mo O O Mo O In O O O O O O O O O O Mo Mo O", "tags": "10011111001101001000000010101101100110010001010000011001001111001111100122122122222111111222112121112121222112121222112211221121211122121222111111111111111111111111111111111", "positions_angstrom": [[5.453, 5.314, 9.743], [6.033, 1.217, 6.117], [3.886, 8.082, 8.433], [3.128, 4.393, 11.737], [1.106, 1.441, 11.66], [0.518, 6.725, 11.614], [10.256, 0.345, 9.621], [9.273, 4.528, 11.426], [4.447, 2.524, 7.844], [1.002, 2.716, 5.08], [3.345, 2.874, 12.251], [6.786, 4.529, 10.263], [8.086, 0.843, 7.803], [1.353, 7.867, 9.461], [3.244, 1.565, 8.373], [6.092, 9.52, 7.649], [1.549, 4.424, 11.374], [9.304, 9.105, 7.852], [6.905, 5.936, 5.846], [1.547, 9.244, 5.684], [5.449, 5.414, 8.096], [9.769, 4.477, 8.313], [0.288, 3.91, 7.213], [2.596, 6.413, 5.807], [6.619, 0.165, 12.374], [10.462, 9.365, 5.405], [7.823, 10.221, 10.052], [6.982, 0.121, 6.819], [5.385, 3.106, 17.847], [4.102, 4.681, 10.455], [2.14, 1.703, 5.695], [9.293, 7.804, 15.832], [4.706, 8.019, 11.06], [4.805, 9.402, 8.62], [7.857, 9.764, 5.751], [8.897, 3.377, 9.116], [3.11, 7.736, 11.282], [8.753, 5.523, 7.623], [1.642, 5.239, 5.209], [2.722, 1.566, 11.518], [5.622, 3.816, 5.944], [9.032, 7.354, 5.788], [8.516, 5.862, 6.059], [7.817, 0.642, 11.41], [4.952, 2.414, 6.293], [0.142, 0.226, 11.227], [9.152, 8.893, 6.216], [4.192, 6.049, 5.788], [2.104, 0.169, 5.143], [2.278, 7.878, 5.102], [9.487, 4.816, 5.198], [2.952, 1.791, 9.924], [0.908, 9.336, 11.523], [5.515, 5.344, 6.46], [2.284, 7.912, 8.184], [5.072, 9.364, 10.207], [2.138, 6.531, 7.362], [2.01, 1.713, 7.331], [8.91, 10.366, 8.831], [1.498, 7.917, 11.061], [0.202, 5.24, 10.995], [8.147, 3.682, 10.538], [3.814, 0.082, 8.211], [1.738, 9.137, 7.288], [0.143, 5.309, 9.386], [9.271, 0.352, 12.085], [5.491, 6.809, 10.336], [3.404, 0.301, 12.235], [6.317, 9.311, 13.241], [0.465, 4.179, 5.622], [3.65, 2.209, 5.346], [5.391, 8.223, 12.494], [7.388, 10.041, 24.853], [2.14, 3.03, 24.871], [10.235, 9.974, 19.488], [2.14, 10.034, 24.859], [4.583, 6.527, 24.92], [5.326, 6.673, 19.449], [6.012, 3.03, 23.379], [9.827, 3.034, 24.917], [7.387, 3.037, 24.847], [0.767, 10.035, 23.387], [9.829, 6.537, 24.911], [3.412, 4.218, 16.086], [1.395, 5.732, 15.451], [6.237, 9.993, 21.218], [6.203, 2.915, 21.037], [4.784, 8.764, 16.432], [7.624, 8.387, 20.92], [2.14, 6.537, 24.869], [4.583, 3.025, 24.915], [0.769, 3.036, 23.396], [2.488, 4.809, 20.647], [4.056, 6.914, 15.622], [10.152, 4.785, 23.101], [7.825, 1.378, 20.825], [2.176, 8.282, 22.907], [1.046, 10.027, 21.29], [4.457, 4.697, 19.555], [8.849, 10.107, 20.941], [7.424, 8.284, 22.902], [5.166, 10.032, 19.405], [10.151, 8.286, 23.095], [1.964, 3.581, 19.014], [2.179, 4.787, 22.914], [8.682, 8.285, 24.484], [3.432, 1.277, 24.492], [10.457, 2.827, 19.476], [5.736, 10.336, 17.396], [7.426, 4.792, 22.898], [2.396, 1.218, 20.793], [4.583, 10.027, 24.917], [1.094, 6.518, 21.24], [9.829, 10.035, 24.91], [8.679, 1.285, 24.481], [7.423, 1.286, 22.895], [3.63, 3.0, 21.055], [6.663, 8.455, 19.16], [10.151, 1.288, 23.097], [4.896, 1.278, 23.096], [3.996, 1.356, 19.328], [9.798, 6.409, 17.76], [4.901, 4.781, 23.104], [3.432, 8.277, 24.493], [4.434, 1.786, 15.183], [7.663, 0.547, 17.483], [8.679, 4.785, 24.484], [2.34, 8.244, 20.82], [6.014, 10.031, 23.385], [6.311, 6.802, 21.18], [9.029, 2.833, 20.862], [3.588, 6.665, 20.737], [2.176, 1.29, 22.907], [4.9, 8.279, 23.102], [7.798, 8.655, 13.476], [7.389, 6.536, 24.863], [3.13, 9.698, 15.918], [0.77, 6.536, 23.392], [6.018, 6.531, 23.39], [3.435, 4.778, 24.497], [7.916, 7.48, 17.535], [2.229, 7.796, 13.817], [1.037, 8.405, 19.248], [5.959, 4.114, 15.038], [9.074, 3.404, 15.967], [9.094, 1.26, 18.859], [4.312, 8.28, 18.476], [8.823, 9.377, 18.058], [7.713, 2.247, 11.153], [4.909, 3.246, 16.021], [6.649, 8.005, 16.236], [0.126, 9.516, 14.156], [6.767, 6.016, 18.289], [1.693, 4.589, 17.207], [9.093, 9.141, 14.737], [3.542, 9.875, 20.68], [9.248, 7.587, 20.082], [2.787, 6.37, 14.513], [3.401, 5.348, 13.049], [3.51, 0.081, 14.203], [10.348, 3.508, 17.38], [1.057, 1.035, 19.281], [10.206, 4.883, 19.853], [5.453, 9.692, 14.548], [8.594, 4.968, 15.529], [8.456, 0.049, 15.642], [6.542, 1.207, 19.249], [1.836, 6.034, 18.791], [1.133, 2.937, 21.244], [9.848, 2.681, 14.645], [4.992, 2.907, 19.696], [0.087, 6.51, 19.315], [7.664, 2.383, 16.602]]}, "structure_after_r2SCAN": {"cell_angstrom": [10.5, 10.5, 30.0], "elements": "Si O O Si O O O O O O O O O O Si O O O O Si O Si O Si O O O Si O O Si O Si Si O O O O O Si O O Si Si Si Si Si O O O O O O Si Si O O O Si Si Si Si O O O O O O Si Si O O O O Hf O O Hf Hf O O Hf O O O O O Hf Hf O O Hf Hf O O Hf O O O O O Hf O O O Hf Hf Hf O O Hf O O O Hf O O O O O O O O Hf O Hf Hf Hf Hf O O O O O O O O Hf Hf Hf Hf O O O Mo O O O O Mo O O O In Mo O O Mo O In O O O O O O O O O O Mo Mo O", "tags": "10011111001101001000000010101101100110010001010000011001001111001111100122122122222111111222112121112121222112121222112211221121211122121222111111111111111111111111111111111", "positions_angstrom": [[5.477, 5.322, 9.736], [6.033, 1.217, 6.117], [3.886, 8.082, 8.433], [3.172, 4.4, 11.726], [1.178, 1.438, 11.661], [0.551, 6.735, 11.628], [10.29, 0.371, 9.598], [9.306, 4.534, 11.426], [4.447, 2.524, 7.844], [1.002, 2.716, 5.08], [3.389, 2.892, 12.262], [6.817, 4.549, 10.252], [8.086, 0.843, 7.803], [1.389, 7.843, 9.48], [3.244, 1.565, 8.373], [6.092, 9.52, 7.649], [1.596, 4.453, 11.367], [9.304, 9.105, 7.852], [6.905, 5.936, 5.846], [1.547, 9.244, 5.684], [5.449, 5.414, 8.096], [9.769, 4.477, 8.313], [0.288, 3.91, 7.213], [2.596, 6.413, 5.807], [6.705, 0.153, 12.38], [10.462, 9.365, 5.405], [7.869, 10.23, 10.055], [6.982, 0.121, 6.819], [5.819, 2.976, 17.918], [4.134, 4.675, 10.439], [2.14, 1.703, 5.695], [9.629, 7.796, 15.676], [4.751, 8.034, 11.075], [4.805, 9.402, 8.62], [7.857, 9.764, 5.751], [8.913, 3.371, 9.12], [3.154, 7.768, 11.334], [8.753, 5.523, 7.623], [1.642, 5.239, 5.209], [2.796, 1.558, 11.549], [5.622, 3.816, 5.944], [9.032, 7.354, 5.788], [8.516, 5.862, 6.059], [7.872, 0.667, 11.399], [4.952, 2.414, 6.293], [0.2, 0.249, 11.199], [9.152, 8.893, 6.216], [4.192, 6.049, 5.788], [2.104, 0.169, 5.143], [2.278, 7.878, 5.102], [9.487, 4.816, 5.198], [3.006, 1.77, 9.944], [0.943, 9.348, 11.488], [5.515, 5.344, 6.46], [2.284, 7.912, 8.184], [5.089, 9.373, 10.207], [2.138, 6.531, 7.362], [2.01, 1.713, 7.331], [8.936, 10.378, 8.821], [1.54, 7.921, 11.074], [0.234, 5.252, 10.992], [8.172, 3.698, 10.539], [3.814, 0.082, 8.211], [1.738, 9.137, 7.288], [0.149, 5.311, 9.385], [9.335, 0.403, 12.061], [5.505, 6.814, 10.337], [3.491, 0.334, 12.329], [6.494, 9.266, 13.215], [0.465, 4.179, 5.622], [3.65, 2.209, 5.346], [5.497, 8.223, 12.489], [7.883, 9.919, 24.919], [2.635, 2.908, 24.936], [10.662, 9.834, 19.511], [2.635, 9.913, 24.924], [5.078, 6.405, 24.985], [5.775, 6.571, 19.541], [6.508, 2.908, 23.445], [10.322, 2.912, 24.982], [7.882, 2.916, 24.912], [1.262, 9.914, 23.452], [10.324, 6.415, 24.976], [3.918, 4.237, 16.224], [1.724, 5.56, 15.541], [6.72, 9.889, 21.275], [6.676, 2.791, 21.128], [5.117, 8.717, 16.492], [8.089, 8.262, 20.972], [2.635, 6.415, 24.935], [5.079, 2.903, 24.98], [1.264, 2.915, 23.461], [2.972, 4.688, 20.722], [4.28, 6.958, 15.566], [10.648, 4.663, 23.167], [8.285, 1.263, 20.893], [2.671, 8.161, 22.973], [1.519, 9.902, 21.354], [4.924, 4.549, 19.641], [9.309, 9.998, 20.98], [7.919, 8.163, 22.968], [5.632, 9.905, 19.475], [10.646, 8.164, 23.161], [2.386, 3.461, 19.079], [2.674, 4.666, 22.98], [9.177, 8.164, 24.55], [3.927, 1.156, 24.558], [10.884, 2.734, 19.549], [6.174, 10.23, 17.468], [7.921, 4.671, 22.963], [2.831, 1.088, 20.853], [5.078, 9.906, 24.983], [1.56, 6.374, 21.286], [10.324, 9.914, 24.975], [9.174, 1.163, 24.546], [7.918, 1.164, 22.961], [4.104, 2.857, 21.13], [7.094, 8.308, 19.236], [10.647, 1.166, 23.162], [5.391, 1.156, 23.161], [4.437, 1.24, 19.393], [10.4, 6.633, 17.789], [5.396, 4.66, 23.17], [3.927, 8.155, 24.558], [4.9, 1.829, 15.196], [8.103, 0.451, 17.545], [9.174, 4.663, 24.55], [2.806, 8.134, 20.885], [6.509, 9.909, 23.45], [6.798, 6.668, 21.248], [9.515, 2.699, 20.975], [4.062, 6.547, 20.826], [2.671, 1.168, 22.973], [5.395, 8.157, 23.167], [7.987, 8.64, 13.406], [7.884, 6.414, 24.929], [3.51, 9.767, 16.019], [1.265, 6.414, 23.458], [6.514, 6.41, 23.455], [3.93, 4.656, 24.563], [8.296, 7.221, 17.398], [2.249, 7.736, 13.917], [1.538, 8.327, 19.308], [6.507, 4.113, 15.202], [9.297, 3.677, 16.214], [9.518, 1.166, 18.914], [4.731, 8.179, 18.529], [9.211, 9.261, 18.069], [7.726, 2.268, 11.16], [5.39, 3.24, 16.115], [6.958, 7.902, 16.245], [0.3, 9.645, 14.064], [7.137, 5.875, 18.337], [2.149, 4.499, 17.306], [9.304, 9.155, 14.656], [4.013, 9.756, 20.745], [9.775, 7.518, 20.226], [2.975, 6.357, 14.536], [3.501, 5.362, 13.025], [3.858, 0.164, 14.283], [10.756, 3.428, 17.37], [1.474, 0.924, 19.363], [10.523, 4.801, 19.746], [5.72, 9.634, 14.576], [8.74, 5.322, 16.31], [8.669, 0.016, 15.64], [6.959, 1.136, 19.32], [2.324, 5.913, 18.89], [1.598, 2.852, 21.298], [9.823, 3.377, 14.641], [5.456, 2.759, 19.783], [0.565, 6.443, 19.378], [8.125, 2.388, 16.756]]}, "run_times": ["melt and quench of 2 cells with the learned potential PET-MAD, 64 runs (173 atoms): 3,303 to 6,552 s each on 4 vCPUs (AMD EPYC).", "r²SCAN relaxation, 128 runs (173 atoms): 122 to 1,024 s each on 16 vCPUs (AMD EPYC, Intel Xeon).", "HSE06 single point, 3 runs (173 atoms): 577 to 1,211 s each on 16 vCPUs (AMD EPYC, Intel Xeon)."]}